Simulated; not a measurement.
{"formula": "LaAsO3", "space_group": "P2_1/m", "property": "Seebeck coefficient against doping and temperature", "of": {"carriers": "holes"}, "method": {"name": "Boltzmann equation at a constant relaxation time, on HSE06's bands with spin–orbit coupling, as our own script fitted them to its levels and r²SCAN's", "program": "The DFT code and BoltzTraP2 26.3.1"}, "notes": ["BoltzTraP2 interpolated the bands from 310 k-points that symmetry leaves distinct, and misses further points near the edges by about 2 meV.", "Each mass is that of one parabolic band with as many holes and the same conductivity or Seebeck coefficient.", "The values without an axis are for grains of all orientations side by side. In so low a symmetry the axes are the conductivity's principal ones, which are found anew at each doping and temperature.", "While one sign of carrier conducts, the coefficient depends on how the relaxation time changes with energy, and not on its length. The second set of values has scattering in proportion to the density of states, which in doped crystals missed measurements by more, nearly always falling short, and sometimes had the wrong sign.", "Doping only moves the Fermi level in the static crystal's bands, which is crude at 10²¹ per cm³. Phonon drag and polarons are left out, and whether the crystal can be so doped or so heated isn't calculated.", "The remaining notes are on the crystal's structure and ground state.", "The gap in r²SCAN is typically 20 to 30% too narrow, by our tests."], "caution": "Some of these results are doubtful; see the notes after them.", "values": {"net_doping_per_cm3": [1e+18, 1e+19, 1e+20, 1e+21], "seebeck_coefficient_microvolt_per_K": {"300 K": [637, 440, 249, 97], "600 K": [731, 533, 337, 151], "900 K": [774, 576, 378, 185]}, "seebeck_coefficient_with_scattering_by_density_of_states_microvolt_per_K": {"300 K": [572, 374, 183, 62], "600 K": [677, 479, 285, 124], "900 K": [738, 540, 343, 163]}, "seebeck_coefficient_by_axis_microvolt_per_K": {"best conducting": {"300 K": [643, 446, 256, 107], "600 K": [743, 545, 348, 161], "900 K": [784, 586, 388, 192]}, "second": {"300 K": [617, 419, 225, 53], "600 K": [684, 486, 288, 95], "900 K": [721, 523, 324, 130]}, "third": {"300 K": [670, 472, 279, 115], "600 K": [761, 562, 365, 175], "900 K": [800, 602, 404, 207]}}, "conductivity_over_relaxation_time_1e18_per_ohm_m_s": {"300 K": [0.021, 0.21, 2.1, 18], "600 K": [0.019, 0.19, 1.8, 17], "900 K": [0.017, 0.17, 1.7, 16]}, "conductivity_over_relaxation_time_by_axis_1e18_per_ohm_m_s": {"best conducting": {"300 K": [0.043, 0.43, 4.3, 41], "600 K": [0.041, 0.41, 4.0, 39], "900 K": [0.038, 0.38, 3.8, 37]}, "second": {"300 K": [0.018, 0.18, 1.7, 11], "600 K": [0.012, 0.12, 1.1, 7.9], "900 K": [0.0083, 0.083, 0.8, 6.2]}, "third": {"300 K": [0.0029, 0.029, 0.3, 3.3], "600 K": [0.0032, 0.032, 0.32, 3.3], "900 K": [0.0033, 0.033, 0.33, 3.3]}}, "fermi_level_below_the_valence_band_top_eV": {"300 K": [-0.13, -0.07, 0.0, 0.1], "600 K": [-0.31, -0.2, -0.07, 0.08], "900 K": [-0.52, -0.34, -0.16, 0.04]}, "conductivity_mass_in_electron_masses": {"300 K": [1.3, 1.3, 1.3, 1.5], "600 K": [1.5, 1.5, 1.5, 1.7], "900 K": [1.7, 1.7, 1.7, 1.8]}, "seebeck_mass_in_electron_masses": {"300 K": [3.0, 3.1, 3.1, 3.5], "600 K": [3.2, 3.2, 3.2, 3.1], "900 K": [2.9, 2.9, 2.9, 2.8]}, "highest_power_factor_over_relaxation_time_1e10_W_per_m_K2_s": {"300 K": 19, "600 K": 39, "900 K": 53}, "doping_at_that_power_factor_per_cm3": {"300 K": 6e+20, "600 K": 8e+20, "900 K": 1e+21}, "seebeck_coefficient_at_that_power_factor_microvolt_per_K": {"300 K": 128, "600 K": 166, "900 K": 185}, "gap_of_these_bands_eV": 3.98}, "structure": {"cell": {"a": 4.444, "b": 5.321, "c": 6.231, "beta": 105.59}, "sites": [["La", "2e", 0.1629, 0.25, 0.2966], ["As", "2e", 0.4223, 0.25, 0.8532], ["O", "2e", 0.8272, 0.25, 0.8797], ["O", "4f", 0.3071, 0.0031, 0.6581]], "relaxed_in": "r²SCAN", "starting_structure": "a calculated one from the Materials Project"}, "ground_state": {"method": "r²SCAN", "program": "dft", "energy_above_hull_meV_per_atom": 0, "magnetic_order": "none"}, "notes_on_the_results": {"notes": ["The bands are r²SCAN's, corrected by a fit to HSE06's own levels at 79 k-points. Near the edges the fit misses a point that is left out of it by about 7 meV, on average.", "The bands have a gap of 3.98 eV, against a gap of 3.19 eV in r²SCAN with spin–orbit coupling. HSE06 places f bands only roughly, so these results would be unreliable if the narrow f bands of La lay near a band edge, which this calculation doesn't tell.", "Within 0.3 eV of their top, the valence bands have maxima at the zone-boundary point k = (0.5, 0, −0.5) (one valley) and at the zone-boundary point k = (0.5, 0, 0) (one valley, 0.06 eV lower). Here k is in the reciprocal axes of the conventional cell. Valleys with a barrier of under 15 meV between them count as one.", "The highest power factor is sought among the dopings of 10¹⁷ to 10²¹ per cm³ that give the coefficient the carriers' own sign, and leave the Fermi level within 0.5 eV of the gap. At 900 K it is still rising at one of those limits."], "on_the_method": {"known_error": "In our only tests with gaps over 1 eV in r²SCAN, on three oxides and TiCoSb, whose gaps reach 2.2 eV, it fell short of all 14 measured coefficients, typically by a third."}}, "run_times": {"this_property": ["r²SCAN+SOC single point with band energies, 7 runs (10 atoms, 60 k-points): from 9 s (bands at 5 k-points) to 20 s (bands at 101 k-points) on 16 vCPUs (AMD EPYC), summing to 99 s.", "Gaussian-process model of a hybrid's correction to the bands, 4 runs: 2 to 3 s each on 4 vCPUs (AMD EPYC), summing to 9 s.", "HSE06+SOC single point with band energies, 3 runs (10 atoms, 24 k-points, light settings): from 87 s (bands at 20 k-points) to 2.0 min (bands at 28 k-points) on 16 vCPUs (AMD EPYC), summing to 4.9 min.", "BoltzTraP2, band interpolation and Boltzmann transport (10 atoms, 4 bands, 310 irreducible k-points): 6 s on 4 vCPUs (AMD EPYC).", "BoltzTraP2, band interpolation and search for valleys (10 atoms, 4 bands, 310 irreducible k-points): 4 s on 4 vCPUs (AMD EPYC).", "Together these used 1.8 vCPU-hours."]}}